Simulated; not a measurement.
{"material": "amorphous Zr₀.₇Mg₀.₃O₁.₇ on GaN", "family": "amorphous insulators on GaN and silicon carbide", "design": {"channel": "GaN", "host": "Zr", "guest": "Mg", "share": 0.3, "nitrogen": 0}, "what": "one periodic stack of amorphous Zr₀.₇Mg₀.₃O₁.₇ and GaN(0001), with two interfaces", "formula": "Ga120Mg12Zr28H18N120O77", "method": "Quenched from the melt with the learned potential PET-MAD, and partly relaxed in r²SCAN with the channel's inner planes held. The barriers use this stack's line-up, HSE06 edges for the channel, and dielectric-dependent PBE0 edges for the vibrating glass. The channel is two mirrored halves, whose backs are capped with hydrogen and face each other across a gap.", "check_against_measurements": {"summary": "Barriers for holes were compared with 18 photoemission values from three groups, mostly of simple oxides on GaN. A change of insulator within one group's values was 0.63 eV off, against 1.03 eV for predicting no change, but among the metal oxides alone it was hardly better than predicting no change. Barriers for electrons failed the same check (1.6 eV off, no better than no change), and oxynitrides, the interface's own dipole and the other properties are unchecked.", "properties": {"barrier for holes": {"bar": "missed, with an error in a change of 0.63 eV, where 0.5 was allowed and predicting no change gives 1.03", "least_change_taken_as_resolved": "0.65 eV"}}, "failed": {"barrier for electrons": "an error in a change of 1.63 eV, against a bar of 0.50 and 1.60 for predicting no change"}}, "caveats": ["The hybrid's gaps of these glasses can miss those of real films by about 2 eV either way. Silica's is 9.9 eV against a measured 8.9 (Afanas'ev and Stesmans, 2000), and MgO's barriers on GaN are 2.3 eV for holes and 0.1 for electrons, against a measured 1.2 and 2.8 (Supardan and colleagues, 2019)."], "caution": "Some of these results are doubtful; see the notes after them.", "against_photoemission": "This very pair wasn't compared. In the check's ZrO₂ on GaN, the insulator's conduction edge over the channel's valence edge is 0.32 eV below one group's measured value, and the barrier for holes is 0.75 eV above one group's measured value. This design may miss by another amount.", "quench_ps": 13.8, "barriers_ev": {"electrons": 1.635, "holes": 0.926}, "r2scan_gap_at_one_k_point_ev": 2.264, "largest_force_left_ev_angstrom": 0.276, "structure_from_learned_potential": {"lattice_angstrom": [[9.567, 5.524, 0.0], [-9.567, 5.524, 0.0], [0.0, 0.0, 44.352]], "sites_fractional": [["Ga", 0.0022, 0.4983, 0.633], ["Ga", 0.1695, 0.8302, 0.6349], ["Ga", 0.0021, 0.9975, 0.6318], ["Ga", 0.1716, 0.3298, 0.6329], ["Ga", 0.3366, 0.663, 0.6327], ["Ga", 0.334, 0.1602, 0.6324], ["Ga", 0.5047, 0.498, 0.631], ["Ga", 0.669, 0.8297, 0.633], ["Ga", 0.5011, 0.996, 0.6313], ["Ga", 0.6659, 0.328, 0.6311], ["Ga", 0.8367, 0.6654, 0.6334], ["Ga", 0.8355, 0.1626, 0.6329], ["N", 0.1687, 0.6651, 0.6189], ["N", 0.333, 0.9941, 0.6183], ["N", 0.1689, 0.1624, 0.6176], ["N", 0.3363, 0.4971, 0.6179], ["N", 0.5023, 0.8294, 0.6181], ["N", 0.4992, 0.3282, 0.6176], ["N", 0.6715, 0.6654, 0.6182], ["N", 0.8348, 0.9957, 0.6179], ["N", 0.6691, 0.1629, 0.6178], ["N", 0.8353, 0.4985, 0.6184], ["N", 0.0036, 0.8298, 0.619], ["N", 0.0034, 0.3317, 0.6194], ["Ga", 0.1669, 0.667, 0.5746], ["Ga", 0.3325, 0.9988, 0.5742], ["Ga", 0.167, 0.1661, 0.574], ["Ga", 0.3334, 0.4996, 0.5741], ["Ga", 0.5003, 0.8325, 0.5741], ["Ga", 0.4996, 0.3324, 0.5738], ["Ga", 0.6678, 0.6669, 0.5741], ["Ga", 0.8333, 0.9992, 0.5741], ["Ga", 0.6672, 0.1661, 0.5739], ["Ga", 0.8339, 0.5003, 0.5743], ["Ga", 0.0008, 0.8328, 0.5746], ["Ga", 0.0005, 0.3332, 0.5747], ["N", 0.0, 0.5, 0.5596], ["N", 0.1667, 0.8333, 0.5596], ["N", 0.0, 0.0, 0.5596], ["N", 0.1667, 0.3333, 0.5596], ["N", 0.3333, 0.6667, 0.5596], ["N", 0.3333, 0.1667, 0.5596], ["N", 0.5, 0.5, 0.5596], ["N", 0.6667, 0.8333, 0.5596], ["N", 0.5, 0.0, 0.5596], ["N", 0.6667, 0.3333, 0.5596], ["N", 0.8333, 0.6667, 0.5596], ["N", 0.8333, 0.1667, 0.5596], ["Ga", 0.0, 0.5, 0.5155], ["Ga", 0.1667, 0.8333, 0.5155], ["Ga", 0.0, 0.0, 0.5155], ["Ga", 0.1667, 0.3333, 0.5155], ["Ga", 0.3333, 0.6667, 0.5155], ["Ga", 0.3333, 0.1667, 0.5155], ["Ga", 0.5, 0.5, 0.5155], ["Ga", 0.6667, 0.8333, 0.5155], ["Ga", 0.5, 0.0, 0.5155], ["Ga", 0.6667, 0.3333, 0.5155], ["Ga", 0.8333, 0.6667, 0.5155], ["Ga", 0.8333, 0.1667, 0.5155], ["N", 0.1667, 0.6667, 0.5011], ["N", 0.3333, 1.0, 0.5011], ["N", 0.1667, 0.1667, 0.5011], ["N", 0.3333, 0.5, 0.5011], ["N", 0.5, 0.8333, 0.5011], ["N", 0.5, 0.3333, 0.5011], ["N", 0.6667, 0.6667, 0.5011], ["N", 0.8333, 1.0, 0.5011], ["N", 0.6667, 0.1667, 0.5011], ["N", 0.8333, 0.5, 0.5011], ["N", 0.0, 0.8333, 0.5011], ["N", 1.0, 0.3333, 0.5011], ["Ga", 0.1667, 0.6667, 0.4569], ["Ga", 0.3333, 1.0, 0.4569], ["Ga", 0.1667, 0.1667, 0.4569], ["Ga", 0.3333, 0.5, 0.4569], ["Ga", 0.5, 0.8333, 0.4569], ["Ga", 0.5, 0.3333, 0.4569], ["Ga", 0.6667, 0.6667, 0.4569], ["Ga", 0.8333, 1.0, 0.4569], ["Ga", 0.6667, 0.1667, 0.4569], ["Ga", 0.8333, 0.5, 0.4569], ["Ga", 0.0, 0.8333, 0.4569], ["Ga", 1.0, 0.3333, 0.4569], ["N", 0.0, 0.5, 0.4425], ["N", 0.1667, 0.8333, 0.4425], ["N", 0.0, 0.0, 0.4425], ["N", 0.1667, 0.3333, 0.4425], ["N", 0.3333, 0.6667, 0.4425], ["N", 0.3333, 0.1667, 0.4425], ["N", 0.5, 0.5, 0.4425], ["N", 0.6667, 0.8333, 0.4425], ["N", 0.5, 0.0, 0.4425], ["N", 0.6667, 0.3333, 0.4425], ["N", 0.8333, 0.6667, 0.4425], ["N", 0.8333, 0.1667, 0.4425], ["Ga", 0.0, 0.5, 0.3984], ["Ga", 0.1667, 0.8333, 0.3984], ["Ga", 0.0, 0.0, 0.3984], ["Ga", 0.1667, 0.3333, 0.3984], ["Ga", 0.3333, 0.6667, 0.3984], ["Ga", 0.3333, 0.1667, 0.3984], ["Ga", 0.5, 0.5, 0.3984], ["Ga", 0.6667, 0.8333, 0.3984], ["Ga", 0.5, 0.0, 0.3984], ["Ga", 0.6667, 0.3333, 0.3984], ["Ga", 0.8333, 0.6667, 0.3984], ["Ga", 0.8333, 0.1667, 0.3984], ["N", 0.1667, 0.6667, 0.3839], ["N", 0.3333, 1.0, 0.3839], ["N", 0.1667, 0.1667, 0.3839], ["N", 0.3333, 0.5, 0.3839], ["N", 0.5, 0.8333, 0.3839], ["N", 0.5, 0.3333, 0.3839], ["N", 0.6667, 0.6667, 0.3839], ["N", 0.8333, 1.0, 0.3839], ["N", 0.6667, 0.1667, 0.3839], ["N", 0.8333, 0.5, 0.3839], ["N", 0.0, 0.8333, 0.3839], ["N", 1.0, 0.3333, 0.3839], ["H", 0.3333, 1.0, 0.3609], ["H", 0.1667, 0.1667, 0.3609], ["H", 0.3333, 0.5, 0.3609], ["H", 0.5, 0.8333, 0.3609], ["H", 0.6667, 0.6667, 0.3609], ["H", 0.6667, 0.1667, 0.3609], ["H", 0.8333, 0.5, 0.3609], ["H", 0.0, 0.8333, 0.3609], ["H", 1.0, 0.3333, 0.3609], ["Ga", 0.0005, 0.5039, 0.0011], ["Ga", 0.1646, 0.8362, 0.0011], ["Ga", 0.001, 0.0072, 0.0035], ["Ga", 0.1637, 0.3338, 1.0], ["Ga", 0.335, 0.6722, 0.9986], ["Ga", 0.3357, 0.1715, 0.9997], ["Ga", 0.4969, 0.5008, 0.0004], ["Ga", 0.6671, 0.8376, 0.0083], ["Ga", 0.498, 0.007, 0.9979], ["Ga", 0.6685, 0.3403, 0.9987], ["Ga", 0.8352, 0.6732, 0.9983], ["Ga", 0.8327, 0.176, 0.9995], ["N", 0.168, 0.6703, 0.0148], ["N", 0.3322, 0.0026, 0.0144], ["N", 0.1701, 0.1718, 0.0154], ["N", 0.3315, 0.5033, 0.0137], ["N", 0.5012, 0.8408, 0.0142], ["N", 0.5031, 0.3382, 0.0146], ["N", 0.666, 0.6688, 0.0143], ["N", 0.8316, 0.0078, 0.0153], ["N", 0.6648, 0.1719, 0.0135], ["N", 0.8339, 0.507, 0.0141], ["N", 0.9967, 0.8366, 0.0152], ["N", 0.0003, 0.337, 0.0151], ["Ga", 0.1668, 0.6669, 0.0585], ["Ga", 0.3334, 0.0005, 0.0583], ["Ga", 0.1687, 0.1684, 0.059], ["Ga", 0.3327, 0.5003, 0.058], ["Ga", 0.4977, 0.8343, 0.059], ["Ga", 0.5008, 0.3335, 0.0584], ["Ga", 0.667, 0.6649, 0.0592], ["Ga", 0.8346, 0.003, 0.0599], ["Ga", 0.6661, 0.1674, 0.0578], ["Ga", 0.8331, 0.5006, 0.0582], ["Ga", 0.9995, 0.8329, 0.0589], ["Ga", 0.0004, 0.334, 0.0587], ["N", 0.0, 0.5, 0.073], ["N", 0.1667, 0.8333, 0.073], ["N", 0.0, 0.0, 0.073], ["N", 0.1667, 0.3333, 0.073], ["N", 0.3333, 0.6667, 0.073], ["N", 0.3333, 0.1667, 0.073], ["N", 0.5, 0.5, 0.073], ["N", 0.6667, 0.8333, 0.073], ["N", 0.5, 0.0, 0.073], ["N", 0.6667, 0.3333, 0.073], ["N", 0.8333, 0.6667, 0.073], ["N", 0.8333, 0.1667, 0.073], ["Ga", 0.0, 0.5, 0.1171], ["Ga", 0.1667, 0.8333, 0.1171], ["Ga", 0.0, 0.0, 0.1171], ["Ga", 0.1667, 0.3333, 0.1171], ["Ga", 0.3333, 0.6667, 0.1171], ["Ga", 0.3333, 0.1667, 0.1171], ["Ga", 0.5, 0.5, 0.1171], ["Ga", 0.6667, 0.8333, 0.1171], ["Ga", 0.5, 0.0, 0.1171], ["Ga", 0.6667, 0.3333, 0.1171], ["Ga", 0.8333, 0.6667, 0.1171], ["Ga", 0.8333, 0.1667, 0.1171], ["N", 0.1667, 0.6667, 0.1315], ["N", 0.3333, 1.0, 0.1315], ["N", 0.1667, 0.1667, 0.1315], ["N", 0.3333, 0.5, 0.1315], ["N", 0.5, 0.8333, 0.1315], ["N", 0.5, 0.3333, 0.1315], ["N", 0.6667, 0.6667, 0.1315], ["N", 0.8333, 1.0, 0.1315], ["N", 0.6667, 0.1667, 0.1315], ["N", 0.8333, 0.5, 0.1315], ["N", 0.0, 0.8333, 0.1315], ["N", 1.0, 0.3333, 0.1315], ["Ga", 0.1667, 0.6667, 0.1757], ["Ga", 0.3333, 1.0, 0.1757], ["Ga", 0.1667, 0.1667, 0.1757], ["Ga", 0.3333, 0.5, 0.1757], ["Ga", 0.5, 0.8333, 0.1757], ["Ga", 0.5, 0.3333, 0.1757], ["Ga", 0.6667, 0.6667, 0.1757], ["Ga", 0.8333, 1.0, 0.1757], ["Ga", 0.6667, 0.1667, 0.1757], ["Ga", 0.8333, 0.5, 0.1757], ["Ga", 0.0, 0.8333, 0.1757], ["Ga", 1.0, 0.3333, 0.1757], ["N", 0.0, 0.5, 0.1901], ["N", 0.1667, 0.8333, 0.1901], ["N", 0.0, 0.0, 0.1901], ["N", 0.1667, 0.3333, 0.1901], ["N", 0.3333, 0.6667, 0.1901], ["N", 0.3333, 0.1667, 0.1901], ["N", 0.5, 0.5, 0.1901], ["N", 0.6667, 0.8333, 0.1901], ["N", 0.5, 0.0, 0.1901], ["N", 0.6667, 0.3333, 0.1901], ["N", 0.8333, 0.6667, 0.1901], ["N", 0.8333, 0.1667, 0.1901], ["Ga", 0.0, 0.5, 0.2342], ["Ga", 0.1667, 0.8333, 0.2342], ["Ga", 0.0, 0.0, 0.2342], ["Ga", 0.1667, 0.3333, 0.2342], ["Ga", 0.3333, 0.6667, 0.2342], ["Ga", 0.3333, 0.1667, 0.2342], ["Ga", 0.5, 0.5, 0.2342], ["Ga", 0.6667, 0.8333, 0.2342], ["Ga", 0.5, 0.0, 0.2342], ["Ga", 0.6667, 0.3333, 0.2342], ["Ga", 0.8333, 0.6667, 0.2342], ["Ga", 0.8333, 0.1667, 0.2342], ["N", 0.1667, 0.6667, 0.2487], ["N", 0.3333, 1.0, 0.2487], ["N", 0.1667, 0.1667, 0.2487], ["N", 0.3333, 0.5, 0.2487], ["N", 0.5, 0.8333, 0.2487], ["N", 0.5, 0.3333, 0.2487], ["N", 0.6667, 0.6667, 0.2487], ["N", 0.8333, 1.0, 0.2487], ["N", 0.6667, 0.1667, 0.2487], ["N", 0.8333, 0.5, 0.2487], ["N", 0.0, 0.8333, 0.2487], ["N", 1.0, 0.3333, 0.2487], ["H", 0.3333, 1.0, 0.2717], ["H", 0.1667, 0.1667, 0.2717], ["H", 0.3333, 0.5, 0.2717], ["H", 0.5, 0.8333, 0.2717], ["H", 0.6667, 0.6667, 0.2717], ["H", 0.6667, 0.1667, 0.2717], ["H", 0.8333, 0.5, 0.2717], ["H", 0.0, 0.8333, 0.2717], ["H", 1.0, 0.3333, 0.2717], ["O", 0.5087, 0.3873, 0.7842], ["Zr", 0.4039, 0.0919, 0.9257], ["Zr", 0.9757, 0.1586, 0.9311], ["O", 0.1976, 0.262, 0.7285], ["Zr", 0.6607, 0.5236, 0.9317], ["O", 0.8472, 0.2053, 0.9584], ["O", 0.6228, 0.935, 0.9025], ["Zr", 0.1631, 0.1167, 0.76], ["O", 0.4994, 0.9927, 0.673], ["O", 0.0053, 0.9911, 0.6736], ["O", 0.1799, 0.9288, 0.8508], ["O", 0.6577, 0.8197, 0.6751], ["Mg", 0.4928, 0.8739, 0.757], ["O", 0.1338, 0.8243, 0.9602], ["Zr", 0.578, 0.3356, 0.8643], ["O", 0.8342, 0.1372, 0.6738], ["O", 0.6825, 0.5046, 0.7284], ["Zr", 0.696, 0.0923, 0.8769], ["O", 0.9918, 0.6452, 0.8488], ["O", 0.1107, 0.5915, 0.7913], ["O", 0.8229, 0.08, 0.7298], ["O", 0.4906, 0.0172, 0.9566], ["Zr", 0.1704, 0.7963, 0.7657], ["Zr", 0.0211, 0.8881, 0.9345], ["O", 0.7263, 0.284, 0.8427], ["O", 0.5561, 0.1548, 0.7866], ["Zr", 0.3754, 0.0181, 0.7056], ["Mg", 0.0179, 0.2232, 0.8197], ["O", 0.723, 0.7257, 0.7861], ["O", 0.188, 0.9485, 0.7327], ["O", 0.2041, 0.0402, 0.9136], ["Mg", 0.1186, 0.0904, 0.8807], ["O", 0.8164, 0.4714, 0.7829], ["O", 0.3522, 0.8478, 0.7891], ["O", 0.5437, 0.7116, 0.8351], ["O", 0.0023, 0.0095, 0.7307], ["Zr", 0.8097, 0.4757, 0.6973], ["O", 0.5692, 0.1683, 0.8947], ["O", 0.0032, 0.5091, 0.9594], ["O", 0.0065, 0.6421, 0.7338], ["O", 0.8441, 0.6707, 0.6767], ["Mg", 0.1373, 0.4331, 0.8801], ["O", 0.4764, 0.3358, 0.9075], ["O", 0.1213, 0.1343, 0.8388], ["O", 0.42, 0.1795, 0.8422], ["O", 0.974, 0.0273, 0.7877], ["O", 0.4647, 0.4315, 0.8452], ["Zr", 0.5965, 0.3127, 0.7571], ["Mg", 0.8298, 0.6441, 0.763], ["O", 0.9987, 0.5153, 0.6756], ["Zr", 0.1814, 0.6354, 0.7018], ["O", 0.8217, 0.6883, 0.9561], ["O", 0.5423, 0.0386, 0.7287], ["Mg", 0.1706, 0.6742, 0.9415], ["Zr", 0.6165, 0.6516, 0.7071], ["O", 0.1513, 0.3076, 0.9585], ["O", 0.3557, 0.5265, 0.9077], ["O", 0.3124, 0.8689, 0.9108], ["Zr", 0.0045, 0.8562, 0.7025], ["Zr", 0.3041, 0.647, 0.8167], ["O", 0.4369, 0.5089, 0.7255], ["Zr", 0.3697, 0.9891, 0.8253], ["Mg", 0.2817, 0.4395, 0.7552], ["O", 0.3449, 0.1534, 0.6746], ["Zr", 0.1646, 0.7557, 0.8787], ["O", 0.2801, 0.527, 0.8493], ["Mg", 0.4659, 0.5849, 0.8708], ["Mg", 0.3172, 0.2658, 0.8221], ["O", 0.3449, 0.7036, 0.9587], ["Zr", 0.809, 0.9224, 0.7552], ["Zr", 0.6657, 0.9947, 0.699], ["O", 0.5548, 0.0158, 0.8392], ["O", 0.9451, 0.9927, 0.9064], ["Zr", 0.7055, 0.1314, 0.8064], ["O", 0.5151, 0.4973, 0.6728], ["O", 0.8129, 0.0777, 0.8394], ["O", 0.0024, 0.7852, 0.7857], ["O", 0.3188, 0.6473, 0.6737], ["O", 0.982, 0.0143, 0.9627], ["O", 0.1712, 0.8321, 0.6785], ["Zr", 0.8302, 0.6716, 0.8692], ["O", 0.0118, 0.3831, 0.8437], ["O", 0.8631, 0.8355, 0.844], ["Zr", 0.0429, 0.9318, 0.8199], ["O", 0.607, 0.8176, 0.7308], ["O", 0.1843, 0.3054, 0.6736], ["O", 0.7241, 0.5158, 0.8396], ["O", 0.3592, 0.193, 0.959], ["O", 0.8789, 0.2444, 0.9024], ["O", 0.1414, 0.2645, 0.9007], ["Zr", 0.3551, 0.3291, 0.6975], ["Zr", 0.5551, 0.5693, 0.8062], ["O", 0.9912, 0.7588, 0.9], ["O", 0.4225, 0.2131, 0.7295], ["O", 0.7742, 0.4684, 0.9007], ["O", 0.2378, 0.0211, 0.7922], ["O", 0.4986, 0.496, 0.9587], ["O", 0.3994, 0.5894, 0.7849], ["O", 0.0984, 0.5714, 0.902], ["O", 0.9033, 0.2839, 0.7906], ["O", 0.6974, 0.3727, 0.9567], ["O", 0.8178, 0.7671, 0.7288], ["Mg", 0.0067, 0.1574, 0.6988], ["O", 0.3068, 0.7918, 0.8462], ["Zr", 0.964, 0.4365, 0.7585], ["Zr", 0.8588, 0.383, 0.9299], ["Zr", 0.3216, 0.3641, 0.9287], ["O", 0.7938, 0.3424, 0.7316], ["O", 0.3062, 0.7993, 0.7296], ["O", 0.6726, 0.9518, 0.7857], ["Zr", 0.9018, 0.462, 0.8268], ["Mg", 0.7206, 0.877, 0.8249], ["O", 0.6585, 0.6293, 0.8946], ["Mg", 0.4677, 0.8527, 0.9307], ["O", 0.1411, 0.4853, 0.7343], ["O", 0.2076, 0.2845, 0.7876], ["O", 0.6728, 0.3346, 0.6722]]}, "structure_after_r2scan": {"lattice_angstrom": [[9.567, 5.524, 0.0], [-9.567, 5.524, 0.0], [0.0, 0.0, 44.352]], "sites_fractional": [["Ga", 0.9989, 0.4962, 0.6329], ["Ga", 0.1668, 0.8283, 0.6345], ["Ga", 1.0, 0.9957, 0.6319], ["Ga", 0.1693, 0.3284, 0.6325], ["Ga", 0.3333, 0.6613, 0.6326], ["Ga", 0.3323, 0.1594, 0.6328], ["Ga", 0.5018, 0.4968, 0.6314], ["Ga", 0.6662, 0.8281, 0.6333], ["Ga", 0.4987, 0.9946, 0.6314], ["Ga", 0.6637, 0.3269, 0.631], ["Ga", 0.8342, 0.6635, 0.6331], ["Ga", 0.8324, 0.1604, 0.633], ["N", 0.1658, 0.6633, 0.6186], ["N", 0.331, 0.9934, 0.6183], ["N", 0.1671, 0.1606, 0.6177], ["N", 0.3343, 0.4962, 0.6178], ["N", 0.4999, 0.828, 0.6181], ["N", 0.4969, 0.3275, 0.6177], ["N", 0.6689, 0.6639, 0.6183], ["N", 0.8326, 0.9939, 0.618], ["N", 0.6667, 0.1615, 0.6177], ["N", 0.833, 0.497, 0.6181], ["N", 0.0014, 0.8285, 0.6188], ["N", 0.0006, 0.3297, 0.6193], ["Ga", 0.1665, 0.6668, 0.5746], ["Ga", 0.3325, 0.999, 0.5743], ["Ga", 0.1669, 0.1659, 0.5741], ["Ga", 0.3332, 0.4996, 0.5741], ["Ga", 0.5001, 0.8324, 0.5742], ["Ga", 0.4991, 0.3324, 0.5739], ["Ga", 0.6674, 0.6669, 0.5742], ["Ga", 0.8331, 0.9991, 0.5743], ["Ga", 0.667, 0.1659, 0.574], ["Ga", 0.8337, 0.5002, 0.5742], ["Ga", 0.0006, 0.8326, 0.5746], ["Ga", 0.0001, 0.3329, 0.5747], ["N", 0.0, 0.5, 0.5596], ["N", 0.1667, 0.8333, 0.5596], ["N", 0.0, 0.0, 0.5596], ["N", 0.1667, 0.3333, 0.5596], ["N", 0.3333, 0.6667, 0.5596], ["N", 0.3333, 0.1667, 0.5596], ["N", 0.5, 0.5, 0.5596], ["N", 0.6667, 0.8333, 0.5596], ["N", 0.5, 0.0, 0.5596], ["N", 0.6667, 0.3333, 0.5596], ["N", 0.8333, 0.6667, 0.5596], ["N", 0.8333, 0.1667, 0.5596], ["Ga", 0.0, 0.5, 0.5155], ["Ga", 0.1667, 0.8333, 0.5155], ["Ga", 0.0, 0.0, 0.5155], ["Ga", 0.1667, 0.3333, 0.5155], ["Ga", 0.3333, 0.6667, 0.5155], ["Ga", 0.3333, 0.1667, 0.5155], ["Ga", 0.5, 0.5, 0.5155], ["Ga", 0.6667, 0.8333, 0.5155], ["Ga", 0.5, 0.0, 0.5155], ["Ga", 0.6667, 0.3333, 0.5155], ["Ga", 0.8333, 0.6667, 0.5155], ["Ga", 0.8333, 0.1667, 0.5155], ["N", 0.1667, 0.6667, 0.5011], ["N", 0.3333, 1.0, 0.5011], ["N", 0.1667, 0.1667, 0.5011], ["N", 0.3333, 0.5, 0.5011], ["N", 0.5, 0.8333, 0.5011], ["N", 0.5, 0.3333, 0.5011], ["N", 0.6667, 0.6667, 0.5011], ["N", 0.8333, 1.0, 0.5011], ["N", 0.6667, 0.1667, 0.5011], ["N", 0.8333, 0.5, 0.5011], ["N", 0.0, 0.8333, 0.5011], ["N", 1.0, 0.3333, 0.5011], ["Ga", 0.1667, 0.6667, 0.4569], ["Ga", 0.3333, 1.0, 0.4569], ["Ga", 0.1667, 0.1667, 0.4569], ["Ga", 0.3333, 0.5, 0.4569], ["Ga", 0.5, 0.8333, 0.4569], ["Ga", 0.5, 0.3333, 0.4569], ["Ga", 0.6667, 0.6667, 0.4569], ["Ga", 0.8333, 1.0, 0.4569], ["Ga", 0.6667, 0.1667, 0.4569], ["Ga", 0.8333, 0.5, 0.4569], ["Ga", 0.0, 0.8333, 0.4569], ["Ga", 1.0, 0.3333, 0.4569], ["N", 0.0, 0.5, 0.4425], ["N", 0.1667, 0.8333, 0.4425], ["N", 0.0, 0.0, 0.4425], ["N", 0.1667, 0.3333, 0.4425], ["N", 0.3333, 0.6667, 0.4425], ["N", 0.3333, 0.1667, 0.4425], ["N", 0.5, 0.5, 0.4425], ["N", 0.6667, 0.8333, 0.4425], ["N", 0.5, 0.0, 0.4425], ["N", 0.6667, 0.3333, 0.4425], ["N", 0.8333, 0.6667, 0.4425], ["N", 0.8333, 0.1667, 0.4425], ["Ga", 0.0, 0.5, 0.3984], ["Ga", 0.1667, 0.8333, 0.3984], ["Ga", 0.0, 0.0, 0.3984], ["Ga", 0.1667, 0.3333, 0.3984], ["Ga", 0.3333, 0.6667, 0.3984], ["Ga", 0.3333, 0.1667, 0.3984], ["Ga", 0.5, 0.5, 0.3984], ["Ga", 0.6667, 0.8333, 0.3984], ["Ga", 0.5, 0.0, 0.3984], ["Ga", 0.6667, 0.3333, 0.3984], ["Ga", 0.8333, 0.6667, 0.3984], ["Ga", 0.8333, 0.1667, 0.3984], ["N", 0.1667, 0.6667, 0.3839], ["N", 0.3333, 1.0, 0.3839], ["N", 0.1667, 0.1667, 0.3839], ["N", 0.3333, 0.5, 0.3839], ["N", 0.5, 0.8333, 0.3839], ["N", 0.5, 0.3333, 0.3839], ["N", 0.6667, 0.6667, 0.3839], ["N", 0.8333, 1.0, 0.3839], ["N", 0.6667, 0.1667, 0.3839], ["N", 0.8333, 0.5, 0.3839], ["N", 0.0, 0.8333, 0.3839], ["N", 1.0, 0.3333, 0.3839], ["H", 0.3333, 1.0, 0.3609], ["H", 0.1667, 0.1667, 0.3609], ["H", 0.3333, 0.5, 0.3609], ["H", 0.5, 0.8333, 0.3609], ["H", 0.6667, 0.6667, 0.3609], ["H", 0.6667, 0.1667, 0.3609], ["H", 0.8333, 0.5, 0.3609], ["H", 0.0, 0.8333, 0.3609], ["H", 1.0, 0.3333, 0.3609], ["Ga", 0.0017, 0.5051, 0.0008], ["Ga", 0.1643, 0.8372, 0.0002], ["Ga", 0.0015, 0.0075, 0.0031], ["Ga", 0.1643, 0.3343, 0.9999], ["Ga", 0.3349, 0.6726, 0.9984], ["Ga", 0.3361, 0.1712, 0.9991], ["Ga", 0.4971, 0.5005, 0.0002], ["Ga", 0.6678, 0.8383, 0.0077], ["Ga", 0.4973, 0.0061, 0.997], ["Ga", 0.6708, 0.3404, 0.9983], ["Ga", 0.8355, 0.6729, 0.9985], ["Ga", 0.8336, 0.177, 0.9991], ["N", 0.1688, 0.6723, 0.0146], ["N", 0.3326, 0.0029, 0.014], ["N", 0.1709, 0.172, 0.0153], ["N", 0.3323, 0.5039, 0.0136], ["N", 0.5016, 0.8412, 0.014], ["N", 0.504, 0.3377, 0.0143], ["N", 0.666, 0.669, 0.0142], ["N", 0.8324, 0.0086, 0.0152], ["N", 0.6646, 0.1709, 0.0131], ["N", 0.8348, 0.5072, 0.0143], ["N", 0.9971, 0.8372, 0.0151], ["N", 0.0011, 0.3379, 0.015], ["Ga", 0.1668, 0.6673, 0.0582], ["Ga", 0.3333, 0.0005, 0.0579], ["Ga", 0.1687, 0.1683, 0.0587], ["Ga", 0.3327, 0.5004, 0.0579], ["Ga", 0.4978, 0.8346, 0.0587], ["Ga", 0.5009, 0.3332, 0.058], ["Ga", 0.6669, 0.665, 0.059], ["Ga", 0.8346, 0.003, 0.0596], ["Ga", 0.6659, 0.1672, 0.0575], ["Ga", 0.8333, 0.5006, 0.0581], ["Ga", 0.9996, 0.8329, 0.0586], ["Ga", 0.0005, 0.3341, 0.0585], ["N", 0.0, 0.5, 0.073], ["N", 0.1667, 0.8333, 0.073], ["N", 0.0, 0.0, 0.073], ["N", 0.1667, 0.3333, 0.073], ["N", 0.3333, 0.6667, 0.073], ["N", 0.3333, 0.1667, 0.073], ["N", 0.5, 0.5, 0.073], ["N", 0.6667, 0.8333, 0.073], ["N", 0.5, 0.0, 0.073], ["N", 0.6667, 0.3333, 0.073], ["N", 0.8333, 0.6667, 0.073], ["N", 0.8333, 0.1667, 0.073], ["Ga", 0.0, 0.5, 0.1171], ["Ga", 0.1667, 0.8333, 0.1171], ["Ga", 0.0, 0.0, 0.1171], ["Ga", 0.1667, 0.3333, 0.1171], ["Ga", 0.3333, 0.6667, 0.1171], ["Ga", 0.3333, 0.1667, 0.1171], ["Ga", 0.5, 0.5, 0.1171], ["Ga", 0.6667, 0.8333, 0.1171], ["Ga", 0.5, 0.0, 0.1171], ["Ga", 0.6667, 0.3333, 0.1171], ["Ga", 0.8333, 0.6667, 0.1171], ["Ga", 0.8333, 0.1667, 0.1171], ["N", 0.1667, 0.6667, 0.1315], ["N", 0.3333, 1.0, 0.1315], ["N", 0.1667, 0.1667, 0.1315], ["N", 0.3333, 0.5, 0.1315], ["N", 0.5, 0.8333, 0.1315], ["N", 0.5, 0.3333, 0.1315], ["N", 0.6667, 0.6667, 0.1315], ["N", 0.8333, 1.0, 0.1315], ["N", 0.6667, 0.1667, 0.1315], ["N", 0.8333, 0.5, 0.1315], ["N", 0.0, 0.8333, 0.1315], ["N", 1.0, 0.3333, 0.1315], ["Ga", 0.1667, 0.6667, 0.1757], ["Ga", 0.3333, 1.0, 0.1757], ["Ga", 0.1667, 0.1667, 0.1757], ["Ga", 0.3333, 0.5, 0.1757], ["Ga", 0.5, 0.8333, 0.1757], ["Ga", 0.5, 0.3333, 0.1757], ["Ga", 0.6667, 0.6667, 0.1757], ["Ga", 0.8333, 1.0, 0.1757], ["Ga", 0.6667, 0.1667, 0.1757], ["Ga", 0.8333, 0.5, 0.1757], ["Ga", 0.0, 0.8333, 0.1757], ["Ga", 1.0, 0.3333, 0.1757], ["N", 0.0, 0.5, 0.1901], ["N", 0.1667, 0.8333, 0.1901], ["N", 0.0, 0.0, 0.1901], ["N", 0.1667, 0.3333, 0.1901], ["N", 0.3333, 0.6667, 0.1901], ["N", 0.3333, 0.1667, 0.1901], ["N", 0.5, 0.5, 0.1901], ["N", 0.6667, 0.8333, 0.1901], ["N", 0.5, 0.0, 0.1901], ["N", 0.6667, 0.3333, 0.1901], ["N", 0.8333, 0.6667, 0.1901], ["N", 0.8333, 0.1667, 0.1901], ["Ga", 0.0, 0.5, 0.2342], ["Ga", 0.1667, 0.8333, 0.2342], ["Ga", 0.0, 0.0, 0.2342], ["Ga", 0.1667, 0.3333, 0.2342], ["Ga", 0.3333, 0.6667, 0.2342], ["Ga", 0.3333, 0.1667, 0.2342], ["Ga", 0.5, 0.5, 0.2342], ["Ga", 0.6667, 0.8333, 0.2342], ["Ga", 0.5, 0.0, 0.2342], ["Ga", 0.6667, 0.3333, 0.2342], ["Ga", 0.8333, 0.6667, 0.2342], ["Ga", 0.8333, 0.1667, 0.2342], ["N", 0.1667, 0.6667, 0.2487], ["N", 0.3333, 1.0, 0.2487], ["N", 0.1667, 0.1667, 0.2487], ["N", 0.3333, 0.5, 0.2487], ["N", 0.5, 0.8333, 0.2487], ["N", 0.5, 0.3333, 0.2487], ["N", 0.6667, 0.6667, 0.2487], ["N", 0.8333, 1.0, 0.2487], ["N", 0.6667, 0.1667, 0.2487], ["N", 0.8333, 0.5, 0.2487], ["N", 0.0, 0.8333, 0.2487], ["N", 1.0, 0.3333, 0.2487], ["H", 0.3333, 1.0, 0.2717], ["H", 0.1667, 0.1667, 0.2717], ["H", 0.3333, 0.5, 0.2717], ["H", 0.5, 0.8333, 0.2717], ["H", 0.6667, 0.6667, 0.2717], ["H", 0.6667, 0.1667, 0.2717], ["H", 0.8333, 0.5, 0.2717], ["H", 0.0, 0.8333, 0.2717], ["H", 1.0, 0.3333, 0.2717], ["O", 0.5058, 0.3848, 0.7865], ["Zr", 0.3921, 0.0808, 0.925], ["Zr", 0.9775, 0.1606, 0.9313], ["O", 0.1853, 0.2568, 0.7277], ["Zr", 0.663, 0.5148, 0.9327], ["O", 0.8517, 0.2075, 0.9582], ["O", 0.6169, 0.9242, 0.9009], ["Zr", 0.1692, 0.1122, 0.7576], ["O", 0.494, 0.9881, 0.6729], ["O", 0.0014, 0.9862, 0.6736], ["O", 0.1901, 0.9328, 0.8511], ["O", 0.6511, 0.8162, 0.6752], ["Mg", 0.4864, 0.8677, 0.7585], ["O", 0.1332, 0.8288, 0.9593], ["Zr", 0.5753, 0.3283, 0.8645], ["O", 0.8265, 0.1316, 0.6738], ["O", 0.6693, 0.4967, 0.728], ["Zr", 0.6932, 0.0879, 0.8774], ["O", 0.9805, 0.6742, 0.8441], ["O", 0.0817, 0.5886, 0.7882], ["O", 0.8189, 0.0729, 0.7296], ["O", 0.4843, 0.0101, 0.9556], ["Zr", 0.1638, 0.7913, 0.765], ["Zr", 0.0087, 0.8811, 0.9338], ["O", 0.74, 0.289, 0.8425], ["O", 0.5608, 0.1506, 0.7856], ["Zr", 0.3688, 0.0118, 0.7055], ["Mg", 0.0228, 0.2005, 0.8139], ["O", 0.7075, 0.7129, 0.7846], ["O", 0.1815, 0.9409, 0.7313], ["O", 0.1942, 0.0302, 0.9119], ["Mg", 0.1056, 0.085, 0.8794], ["O", 0.8013, 0.4632, 0.782], ["O", 0.3385, 0.8289, 0.7898], ["O", 0.6213, 0.7035, 0.8437], ["O", 0.9988, 0.001, 0.7312], ["Zr", 0.8033, 0.474, 0.6974], ["O", 0.5559, 0.1526, 0.8935], ["O", 0.0105, 0.5149, 0.9596], ["O", 0.9947, 0.6369, 0.7309], ["O", 0.8394, 0.6664, 0.676], ["Mg", 0.1623, 0.4503, 0.8807], ["O", 0.4747, 0.3312, 0.9076], ["O", 0.1312, 0.132, 0.8373], ["O", 0.4307, 0.1738, 0.8394], ["O", 0.9718, 0.021, 0.7882], ["O", 0.4629, 0.4204, 0.847], ["Zr", 0.5871, 0.3089, 0.7581], ["Mg", 0.8172, 0.6377, 0.7621], ["O", 0.9908, 0.5089, 0.6751], ["Zr", 0.1723, 0.6306, 0.7014], ["O", 0.8223, 0.686, 0.9566], ["O", 0.5333, 0.0324, 0.7288], ["Mg", 0.1734, 0.6793, 0.9408], ["Zr", 0.6065, 0.6482, 0.7078], ["O", 0.1542, 0.3079, 0.9586], ["O", 0.3507, 0.5275, 0.9089], ["O", 0.2992, 0.8541, 0.9102], ["Zr", 0.9976, 0.848, 0.7024], ["Zr", 0.2507, 0.6141, 0.8185], ["O", 0.4265, 0.5048, 0.7262], ["Zr", 0.3699, 0.9766, 0.8254], ["Mg", 0.2742, 0.4363, 0.756], ["O", 0.3437, 0.1536, 0.6751], ["Zr", 0.1448, 0.7523, 0.878], ["O", 0.3154, 0.5413, 0.8498], ["Mg", 0.4803, 0.584, 0.8744], ["Mg", 0.3256, 0.2606, 0.821], ["O", 0.3442, 0.702, 0.9585], ["Zr", 0.8061, 0.9169, 0.7557], ["Zr", 0.659, 0.9895, 0.6995], ["O", 0.558, 0.0062, 0.8387], ["O", 0.9374, 0.9931, 0.9069], ["Zr", 0.712, 0.1355, 0.8072], ["O", 0.5065, 0.4953, 0.6731], ["O", 0.8225, 0.0872, 0.84], ["O", 0.9923, 0.7828, 0.783], ["O", 0.3099, 0.6433, 0.6734], ["O", 0.9795, 0.0125, 0.9625], ["O", 0.1671, 0.8277, 0.6778], ["Zr", 0.8036, 0.6841, 0.866], ["O", 0.0589, 0.4614, 0.8397], ["O", 0.8881, 0.869, 0.8456], ["Zr", 0.0501, 0.9244, 0.819], ["O", 0.5994, 0.8142, 0.7314], ["O", 0.181, 0.3032, 0.673], ["O", 0.7203, 0.511, 0.8397], ["O", 0.3527, 0.1862, 0.9582], ["O", 0.8748, 0.2406, 0.902], ["O", 0.1411, 0.2653, 0.9002], ["Zr", 0.3468, 0.3264, 0.6978], ["Zr", 0.5429, 0.5665, 0.8084], ["O", 0.9684, 0.7547, 0.8981], ["O", 0.4005, 0.2031, 0.7326], ["O", 0.7669, 0.4574, 0.9004], ["O", 0.2378, 0.0058, 0.7908], ["O", 0.4977, 0.4903, 0.9587], ["O", 0.3818, 0.5843, 0.7892], ["O", 0.0819, 0.5636, 0.9021], ["O", 0.911, 0.2837, 0.7905], ["O", 0.7078, 0.3737, 0.9569], ["O", 0.8092, 0.7621, 0.7278], ["Mg", 0.9995, 0.1492, 0.699], ["O", 0.289, 0.7743, 0.8468], ["Zr", 0.953, 0.4272, 0.7576], ["Zr", 0.873, 0.393, 0.9279], ["Zr", 0.3217, 0.3622, 0.9287], ["O", 0.7831, 0.3363, 0.731], ["O", 0.2983, 0.7926, 0.7296], ["O", 0.6766, 0.9516, 0.7869], ["Zr", 0.8925, 0.4813, 0.825], ["Mg", 0.7364, 0.8876, 0.8259], ["O", 0.6552, 0.6268, 0.8985], ["Mg", 0.4629, 0.8458, 0.9292], ["O", 0.1316, 0.4804, 0.7343], ["O", 0.2086, 0.2755, 0.7864], ["O", 0.6683, 0.3337, 0.6718]]}, "definitions": "The barrier for holes is the channel's valence edge less the insulator's, and that for electrons is the insulator's conduction edge less the channel's. By our own rule, the glass's valence edge passes over one filled level for every 20 anions, which in oxides usually puts it 0.2 to 0.7 eV under the highest, and with nitrogen can put it further. Its conduction edge passes over up to as many empty levels that are spread over fewer than ten atoms.", "notes_on_the_results": {"known_limit": "Against 12 measured cases on GaN and SiC, ten of this method's conduction edges were within about 0.8 eV, as often high as low. MgO's was about 3 eV too low, and that of an oxide of Al and Ti 1.5 eV too high. So a change in the barrier for electrons between insulators was no better than predicting none. "}, "run_times": ["r²SCAN and HSE06 on the channel's crystal (4 atoms): 11 s on 16 vCPUs (Intel Xeon).", "melt, quench and vibrations of the glass with PET-MAD, 6 runs (108 atoms): 1,157 to 1,258 s each on 4 vCPUs (Intel Xeon).", "r²SCAN relaxation of the glass in the DFT code, 6 runs (108 atoms): 94 to 515 s each on 16 vCPUs (AMD EPYC, Intel Xeon).", "levels of the glass in the DFT code, once with HSE06 and twice with dielectric-dependent PBE0, 6 runs (108 atoms): 250 to 481 s each on 16 vCPUs (AMD EPYC).", "melt and quench of the insulator on the channel with PET-MAD, 10 runs (285 atoms): 736 to 1,942 s each on 16 vCPUs (AMD EPYC, Intel Xeon).", "r²SCAN relaxation of the stack in the DFT code, 10 runs (375 atoms): 275 to 1,106 s each on 16 vCPUs (AMD EPYC, Intel Xeon)."]}